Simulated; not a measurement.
{"material": "amorphous Al₀.₅Si₀.₅N₁.₁₇ on monolayer WSe₂", "family": "amorphous insulators on monolayer channels", "design": {"channel": "WSe2", "host": "Al", "guest": "Si", "share": 0.5, "nitrogen": 1}, "what": "one cell of amorphous Al₀.₅Si₀.₅N₁.₁₇", "formula": "Al30N70Si30", "method": "Quenched from the melt with the learned potential PET-MAD, which also gave the vibrations, and relaxed with its cell in r²SCAN (our DFT code). The gap with vibrations is from one snapshot, so its difference from the gap at rest is noisy. A gap is at Γ. It passes over one filled level for every 20 anions, and up to as many empty ones that are spread over fewer than ten atoms. The optical permittivity is from r²SCAN in VASP.", "check_against_measurements": {"summary": "This method failed its check, against 20 barriers for holes by photoemission on MoS₂ and WS₂ of one or more layers. A change of insulator was 1.31 eV off (root mean square), where 0.5 was allowed and predicting no change gives 1.28. The values were 1.0 eV off, and the worst, one each of TiO₂ and ZnO, 2.5 eV. Three changes of channel on silica were 0.95 eV off, against 0.57. Six conduction edges by internal photoemission were from 0.4 eV too low to 1.4 eV too high. These figures are from before hydrogen was tethered to the anions in the melt. The channel's gap, which the barrier for electrons subtracts, is unchecked, as are the density, the permittivity and the bonds.", "properties": {}}, "caveats": ["By our own rule, a cell is partly crystallised if its cations' strongest Bragg peak is over half a perfect crystal's. Glassy ones have 0.15 to 0.4 of it, and some lie between.", "The hybrid's gaps of these glasses can miss those of real films by about 2 eV either way. Silica's is 9.9 eV against a measured 8.9 (Afanas'ev and Stesmans, 2000)."], "quench_ps": 13.8, "partly_crystallised": false, "density_g_cm3": 2.706, "optical_permittivity_zz": 3.779, "gap_ev": {"r2scan": 3.13, "hse06": 3.981, "dielectric_dependent_pbe0": 4.847, "dielectric_dependent_pbe0_with_vibrations": 4.634}, "cations": {"Al": {"anions_around": 3.967, "median_bond_angstrom": 1.901}, "Si": {"anions_around": 3.933, "median_bond_angstrom": 1.747}}, "largest_force_left_ev_angstrom": 0.031, "structure_from_learned_potential": {"lattice_angstrom": [[11.76, 0.0, 0.0], [0.0, 11.76, 0.0], [0.0, 0.0, 11.76]], "sites_fractional": [["N", 0.6584, 0.5398, 0.3795], ["Al", 0.031, 0.1398, 0.0976], ["Al", 0.5565, 0.4747, 0.2764], ["Si", 0.5648, 0.8958, 0.9962], ["N", 0.1724, 0.2023, 0.0701], ["N", 0.1916, 0.4768, 0.0154], ["N", 0.6649, 0.5597, 0.0262], ["N", 0.3388, 0.5506, 0.3846], ["Al", 0.1741, 0.1041, 0.9282], ["N", 0.965, 0.292, 0.055], ["Al", 0.7988, 0.5723, 0.2937], ["N", 0.0489, 0.0158, 0.9928], ["N", 0.7424, 0.5184, 0.7868], ["Si", 0.2392, 0.8905, 0.7133], ["N", 0.3644, 0.2311, 0.7647], ["N", 0.6994, 0.6005, 0.5821], ["Si", 0.228, 0.6198, 0.4588], ["Si", 0.8702, 0.2939, 0.939], ["Al", 0.483, 0.488, 0.7483], ["N", 0.1309, 0.3542, 0.6647], ["N", 0.9829, 0.7343, 0.5698], ["N", 0.044, 0.4653, 0.254], ["Si", 0.5384, 0.6388, 0.0626], ["N", 0.9386, 0.3726, 0.8309], ["N", 0.9411, 0.2002, 0.6701], ["Al", 0.3634, 0.965, 0.8624], ["N", 0.1142, 0.5322, 0.4968], ["N", 0.5363, 0.6376, 0.7631], ["Al", 0.9382, 0.945, 0.9089], ["Si", 0.4702, 0.8151, 0.3744], ["Al", 0.9402, 0.3932, 0.1716], ["Si", 0.6758, 0.4749, 0.9031], ["N", 0.5434, 0.4198, 0.8836], ["Si", 0.405, 0.2109, 0.9007], ["Si", 0.525, 0.3369, 0.0047], ["N", 0.5136, 0.7124, 0.4663], ["Al", 0.8531, 0.6358, 0.5423], ["Al", 0.9168, 0.2471, 0.5202], ["N", 0.8139, 0.7187, 0.2244], ["Al", 0.2432, 0.638, 0.0337], ["N", 0.2787, 0.382, 0.2282], ["N", 0.3585, 0.0879, 0.9611], ["Al", 0.3416, 0.4743, 0.9438], ["Al", 0.2476, 0.3413, 0.7626], ["Si", 0.1473, 0.3772, 0.5263], ["N", 0.9356, 0.6084, 0.8815], ["N", 0.491, 0.1866, 0.583], ["Si", 0.7208, 0.1715, 0.4166], ["N", 0.6413, 0.9738, 0.8953], ["Al", 0.4335, 0.7264, 0.8516], ["N", 0.8363, 0.158, 0.8982], ["N", 0.8659, 0.1549, 0.4068], ["N", 0.872, 0.9783, 0.7552], ["Si", 0.0054, 0.4757, 0.3939], ["N", 0.1648, 0.7417, 0.3964], ["Al", 0.0554, 0.9329, 0.2402], ["Si", 0.639, 0.1709, 0.6023], ["Al", 0.9856, 0.8703, 0.6821], ["Si", 0.044, 0.6012, 0.621], ["Al", 0.1166, 0.3309, 0.99], ["N", 0.3234, 0.4914, 0.7831], ["Si", 0.3991, 0.1245, 0.6719], ["N", 0.3754, 0.3257, 0.9915], ["N", 0.129, 0.8916, 0.6075], ["N", 0.4448, 0.8588, 0.9277], ["N", 0.5551, 0.9218, 0.3618], ["N", 0.0215, 0.3436, 0.4599], ["N", 0.8932, 0.5593, 0.4129], ["N", 0.3588, 0.9927, 0.6947], ["Al", 0.3779, 0.6321, 0.2543], ["Si", 0.072, 0.8176, 0.4833], ["N", 0.9754, 0.8865, 0.3755], ["N", 0.4195, 0.1757, 0.1785], ["Si", 0.8893, 0.5037, 0.7856], ["N", 0.2342, 0.6378, 0.1891], ["Al", 0.2991, 0.2621, 0.1341], ["N", 0.6065, 0.7688, 0.054], ["N", 0.8029, 0.4483, 0.201], ["N", 0.5088, 0.5935, 0.1952], ["N", 0.7527, 0.3708, 0.9751], ["N", 0.5823, 0.3675, 0.1401], ["N", 0.8352, 0.8306, 0.97], ["N", 0.9847, 0.0642, 0.2231], ["N", 0.1664, 0.8673, 0.167], ["N", 0.5524, 0.9926, 0.1072], ["Si", 0.0658, 0.6829, 0.8582], ["N", 0.7586, 0.7503, 0.7637], ["Si", 0.4654, 0.098, 0.0704], ["N", 0.3631, 0.7851, 0.2917], ["Al", 0.442, 0.3241, 0.52], ["Al", 0.1773, 0.4874, 0.1795], ["Si", 0.7093, 0.4339, 0.0991], ["N", 0.9934, 0.8077, 0.8213], ["Al", 0.6711, 0.1264, 0.8869], ["N", 0.7046, 0.2873, 0.5168], ["N", 0.6456, 0.1594, 0.2957], ["N", 0.1335, 0.2484, 0.8514], ["N", 0.5068, 0.4535, 0.5888], ["N", 0.7758, 0.9545, 0.3059], ["Si", 0.2226, 0.7699, 0.2564], ["Al", 0.6196, 0.01, 0.2487], ["Al", 0.1484, 0.8813, 0.9965], ["N", 0.2996, 0.6252, 0.581], ["Si", 0.2677, 0.6269, 0.7191], ["N", 0.4042, 0.6205, 0.983], ["Al", 0.6581, 0.4467, 0.5209], ["Al", 0.7389, 0.8981, 0.8105], ["Al", 0.6827, 0.9286, 0.4487], ["N", 0.1464, 0.7289, 0.9644], ["N", 0.7533, 0.7759, 0.4493], ["N", 0.307, 0.7614, 0.7595], ["Si", 0.3329, 0.4015, 0.3552], ["Al", 0.7568, 0.7494, 0.0815], ["Si", 0.6748, 0.6369, 0.7248], ["N", 0.1243, 0.618, 0.7395], ["Al", 0.4346, 0.5847, 0.5215], ["N", 0.2831, 0.344, 0.482], ["Si", 0.6501, 0.6672, 0.4599], ["Si", 0.8951, 0.0404, 0.3296], ["Si", 0.8318, 0.8171, 0.3279], ["N", 0.5459, 0.1953, 0.9624], ["Al", 0.5305, 0.25, 0.2543], ["Si", 0.8671, 0.736, 0.8628], ["N", 0.6874, 0.0651, 0.5172], ["N", 0.206, 0.9519, 0.8505], ["Si", 0.8409, 0.1268, 0.7512], ["Si", 0.031, 0.2891, 0.748], ["N", 0.4778, 0.3594, 0.3611], ["N", 0.923, 0.5344, 0.6497], ["N", 0.6957, 0.1583, 0.7327]]}, "structure_after_r2scan": {"lattice_angstrom": [[12.04, -0.083, -0.03], [-0.083, 11.435, 0.067], [-0.03, 0.067, 11.735]], "sites_fractional": [["N", 0.6605, 0.5372, 0.3759], ["Al", 0.033, 0.1415, 0.0982], ["Al", 0.5553, 0.4762, 0.2755], ["Si", 0.5654, 0.8978, 0.9922], ["N", 0.1739, 0.2009, 0.0703], ["N", 0.194, 0.4776, 0.0162], ["N", 0.6696, 0.5611, 0.0314], ["N", 0.3356, 0.5531, 0.3864], ["Al", 0.1726, 0.1045, 0.9306], ["N", 0.969, 0.2931, 0.0534], ["Al", 0.8005, 0.5664, 0.295], ["N", 0.044, 0.0165, 0.9936], ["N", 0.7436, 0.5151, 0.7873], ["Si", 0.2347, 0.8925, 0.7176], ["N", 0.3636, 0.233, 0.7669], ["N", 0.7005, 0.5969, 0.5805], ["Si", 0.2281, 0.6237, 0.4607], ["Si", 0.8722, 0.2909, 0.9406], ["Al", 0.4833, 0.4889, 0.7498], ["N", 0.1322, 0.3528, 0.6633], ["N", 0.9817, 0.7343, 0.569], ["N", 0.0452, 0.4704, 0.2507], ["Si", 0.5364, 0.639, 0.0626], ["N", 0.938, 0.3679, 0.8299], ["N", 0.9431, 0.199, 0.6691], ["Al", 0.3565, 0.9631, 0.868], ["N", 0.1147, 0.5336, 0.4969], ["N", 0.5406, 0.642, 0.7608], ["Al", 0.9314, 0.9525, 0.9091], ["Si", 0.4736, 0.8164, 0.3711], ["Al", 0.9426, 0.3942, 0.1702], ["Si", 0.6794, 0.4744, 0.9058], ["N", 0.5481, 0.4229, 0.8853], ["Si", 0.4052, 0.2117, 0.9026], ["Si", 0.5241, 0.3398, 0.0068], ["N", 0.517, 0.7098, 0.4629], ["Al", 0.8533, 0.6311, 0.5411], ["Al", 0.9362, 0.2374, 0.5167], ["N", 0.8127, 0.7154, 0.2208], ["Al", 0.2466, 0.6427, 0.0332], ["N", 0.276, 0.3803, 0.2305], ["N", 0.3573, 0.0875, 0.9659], ["Al", 0.3377, 0.4757, 0.9446], ["Al", 0.2466, 0.3401, 0.7618], ["Si", 0.1521, 0.3757, 0.5251], ["N", 0.9359, 0.6048, 0.8807], ["N", 0.491, 0.1819, 0.5874], ["Si", 0.7195, 0.1749, 0.4186], ["N", 0.6415, 0.9732, 0.8905], ["Al", 0.4359, 0.7274, 0.848], ["N", 0.8358, 0.1519, 0.8989], ["N", 0.8623, 0.1581, 0.4081], ["N", 0.8703, 0.9777, 0.752], ["Si", 0.0093, 0.4762, 0.3915], ["N", 0.1644, 0.7481, 0.398], ["Al", 0.0526, 0.935, 0.241], ["Si", 0.6368, 0.1706, 0.6025], ["Al", 0.9834, 0.8729, 0.6828], ["Si", 0.0424, 0.5991, 0.621], ["Al", 0.1179, 0.3324, 0.9902], ["N", 0.3239, 0.4913, 0.7836], ["Si", 0.3965, 0.124, 0.6745], ["N", 0.3785, 0.3282, 0.9941], ["N", 0.1257, 0.8949, 0.6107], ["N", 0.4465, 0.8607, 0.9262], ["N", 0.5618, 0.9217, 0.3562], ["N", 0.0334, 0.338, 0.4527], ["N", 0.8959, 0.5545, 0.4123], ["N", 0.351, 0.9913, 0.6975], ["Al", 0.3754, 0.6356, 0.255], ["Si", 0.0701, 0.8212, 0.4843], ["N", 0.9716, 0.8882, 0.3749], ["N", 0.4192, 0.1735, 0.1806], ["Si", 0.8874, 0.5002, 0.7844], ["N", 0.2369, 0.6427, 0.1888], ["Al", 0.2998, 0.2598, 0.1349], ["N", 0.6069, 0.769, 0.0503], ["N", 0.8068, 0.4396, 0.2029], ["N", 0.5023, 0.5961, 0.1957], ["N", 0.7558, 0.3673, 0.9777], ["N", 0.5832, 0.3679, 0.1422], ["N", 0.8298, 0.8293, 0.9645], ["N", 0.9866, 0.0716, 0.2272], ["N", 0.1634, 0.8734, 0.1682], ["N", 0.5561, 0.9938, 0.1052], ["Si", 0.0645, 0.6813, 0.8587], ["N", 0.7637, 0.7484, 0.7593], ["Si", 0.4652, 0.0966, 0.0719], ["N", 0.361, 0.7925, 0.2966], ["Al", 0.4427, 0.3219, 0.521], ["Al", 0.1782, 0.4883, 0.18], ["Si", 0.7125, 0.4282, 0.1026], ["N", 0.9937, 0.8095, 0.8231], ["Al", 0.6702, 0.1289, 0.8849], ["N", 0.6898, 0.2883, 0.5142], ["N", 0.6478, 0.1629, 0.2953], ["N", 0.1336, 0.2498, 0.8517], ["N", 0.504, 0.455, 0.5897], ["N", 0.7771, 0.9567, 0.3005], ["Si", 0.2234, 0.7764, 0.2584], ["Al", 0.627, 0.0116, 0.2437], ["Al", 0.1391, 0.8814, 0.9979], ["N", 0.2996, 0.6273, 0.5828], ["Si", 0.2643, 0.626, 0.7206], ["N", 0.4051, 0.6211, 0.982], ["Al", 0.6519, 0.4456, 0.5209], ["Al", 0.7406, 0.8948, 0.8146], ["Al", 0.685, 0.9272, 0.4456], ["N", 0.1435, 0.7264, 0.9661], ["N", 0.7545, 0.7746, 0.4457], ["N", 0.3042, 0.7618, 0.7635], ["Si", 0.3324, 0.4006, 0.3563], ["Al", 0.7526, 0.7387, 0.076], ["Si", 0.6768, 0.6354, 0.7229], ["N", 0.1231, 0.6165, 0.7392], ["Al", 0.431, 0.586, 0.5225], ["N", 0.2854, 0.3408, 0.485], ["Si", 0.6513, 0.6654, 0.4571], ["Si", 0.8939, 0.0435, 0.3282], ["Si", 0.8307, 0.8159, 0.3238], ["N", 0.5438, 0.1958, 0.9615], ["Al", 0.5287, 0.2473, 0.2575], ["Si", 0.8696, 0.7348, 0.8598], ["N", 0.6873, 0.0628, 0.5194], ["N", 0.2031, 0.9538, 0.8556], ["Si", 0.8388, 0.1278, 0.7489], ["Si", 0.0322, 0.289, 0.748], ["N", 0.4736, 0.3595, 0.3611], ["N", 0.9232, 0.5292, 0.6485], ["N", 0.6983, 0.1651, 0.7321]]}, "run_times": ["r²SCAN and HSE06 on the channel in our DFT code, 2 runs (3 to 12 atoms): 24 to 45 s each on 16 vCPUs (AMD EPYC, Intel Xeon).", "melt, quench and vibrations of the glass with PET-MAD, 6 runs (130 atoms): 1,259 to 3,785 s each on 4 vCPUs (AMD EPYC, Intel Xeon).", "r²SCAN relaxation of the glass in our DFT code, 5 runs (130 atoms): 117 to 394 s each on 16 vCPUs (AMD EPYC, Intel Xeon).", "levels of the glass in our DFT code, once with HSE06 and twice with dielectric-dependent PBE0, 5 runs (130 atoms): 137 to 277 s each on 16 vCPUs (AMD EPYC, Intel Xeon).", "r²SCAN relaxation of the glass in our DFT code, with no result: 255 s on 16 vCPUs (Intel Xeon).", "melt and quench of the film with PET-MAD, 16 runs (171 atoms): 2,177 to 3,302 s each on 4 vCPUs (AMD EPYC).", "relaxation of the sheet on the film with PET-MAD and D3, 16 runs (207 atoms): 359 to 943 s each on 4 vCPUs (AMD EPYC).", "r²SCAN+rVV10 relaxation of the stack in our DFT code, 16 runs (207 atoms): 64 to 144 s each on 16 vCPUs (AMD EPYC, Intel Xeon)."]}